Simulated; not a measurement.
{"conductor": "WSi2 (C11b)", "boundary": "(413) twin boundary", "disorientation_deg": 43, "series": ["The resistance of grain boundaries in WSi2 (C11b): twins by 180° about the boundary's normal", "The resistance of the (413) twin boundary in C11b conductors"], "method": "Landauer transmission at zero bias between two semi-infinite perfect crystals, from plane-wave PAW DFT in our DFT code, in r²SCAN, PBEsol, LAK (the meta-GGA of Lebeda, Aschebrock and Kümmel) and PBEsol+SOC (with spin–orbit coupling), all on one structure. The junction's potential comes from a slab of 276 atoms, with about 25 Å or more of each crystal, k-points that span 57 Å or more, Fermi–Dirac occupations at 300 K and no search for lower electronic states. Each crystal's potential comes from a bulk run of its own. The plane waves fade out smoothly around 330 eV in r²SCAN, 330 eV in PBEsol, 570 eV in LAK and 330 eV in PBEsol+SOC. The conductance per area, G, is averaged over the electrons' energies at 300 K, with the atoms at rest, and is summed over 1,516 inequivalent k-points in r²SCAN, which the program refined. With G₁ and G₂ the perfect crystals' ballistic conductances, the specific resistance is 1/G − (1/G₁ + 1/G₂)/2, a formula that takes the arriving electrons' directions to be randomised. 1 fΩ m² is 10⁻¹⁵ Ω m². In r²SCAN, PBEsol, LAK and PBEsol+SOC we left out the program's second self-consistent run, at 300 K and on refined k-points.", "structure_found_by": "The clean boundary is flat, ordered and at 0 K. 3,736 trials on interatomic potentials, ranked by the learned potential PET-MAD, proposed its forms, at the crystal's own composition. r²SCAN relaxed the best in a periodic bicrystal, whose boundaries are about 12 Å apart, and this is the lowest that ended soundly, or the simplest that ties with it. It was then set between two perfect crystals at r²SCAN's lattice, which were held at the offset of that bicrystal's grains, and r²SCAN relaxed the 18 Å between them again, in a slab with about 7 Å or more of each.", "tests": "On 15 ordered grain boundaries in 11 conductors, 25 Å of each crystal in the slab changed the resistance by at most 0.5%. Relaxing a region about 10 Å thicker around each of those boundaries changed its resistance by at most 2%. As a second code, SIESTA with TBtrans repeated 200 of our smaller ordered boundaries in PBEsol, on the same structures and by the same formula. Of those, 95 had a guest, and 183 were drawn at random. It gave no result on 2 more. Our DFT code's whole resistance differed from SIESTA's by a median 1.3%, and by at most 20%.", "lab_check": "We found no usable measurement of the resistance of a boundary or fault in such a compound. On elemental metals' clean boundaries this method missed its lab check, as in earlier studies, since real polycrystals resisted up to several times as much.", "doubts": ["Some of these results are doubtful; see the notes after them."], "results": {"r²SCAN": {"specific_resistance_fOhm_m2": 28.4, "conductance_per_fOhm_m2": 0.02819, "perfect_crystal's_ballistic_conductance_per_fOhm_m2": 0.141, "percent_of_channels_reflected": 80.0, "program's_estimate_of_the_k_sum's_error_in_the_conductance_percent": 0.9}, "PBEsol": {"specific_resistance_fOhm_m2": 27.1, "conductance_per_fOhm_m2": 0.02963, "perfect_crystal's_ballistic_conductance_per_fOhm_m2": 0.15, "percent_of_channels_reflected": 80.3, "program's_estimate_of_the_k_sum's_error_in_the_conductance_percent": 0.8}, "LAK": {"specific_resistance_fOhm_m2": 30.4, "conductance_per_fOhm_m2": 0.02651, "perfect_crystal's_ballistic_conductance_per_fOhm_m2": 0.136, "percent_of_channels_reflected": 80.6, "program's_estimate_of_the_k_sum's_error_in_the_conductance_percent": 0.9}, "PBEsol+SOC": {"specific_resistance_fOhm_m2": 26.9, "conductance_per_fOhm_m2": 0.0296, "perfect_crystal's_ballistic_conductance_per_fOhm_m2": 0.145, "percent_of_channels_reflected": 79.6, "program's_estimate_of_the_k_sum's_error_in_the_conductance_percent": 0.8}}, "range_across_methods_as_percent_of_their_mean": 12.5, "resistivity_that_one_such_boundary_across_a_line_every_10_nm_would_add_uOhm_cm": {"r²SCAN": 284, "PBEsol": 271, "LAK": 304, "PBEsol+SOC": 269}, "copper_calculated_likewise": {"boundary": "Σ5 (210)[001] symmetric tilt boundary", "specific_resistance_fOhm_m2": {"r²SCAN": 0.142, "PBEsol": 0.14, "LAK": 0.146}, "this_boundary's_over_that": {"r²SCAN": 200, "PBEsol": 190, "LAK": 210}}, "the_boundary": {"about": "In r²SCAN, for the clean boundary in the periodic bicrystal. A bond joins unlike atoms within 3.27 Å. An atom is disturbed if its neighbours lie, as a root mean square, over a tenth of the shortest bond from their places in either grain.", "lattice_constants_A": [3.212, 3.212, 7.804], "energy_J_m2": 2.261, "excess_volume_A3_per_A2": 0.2, "repeat's_area_A2": 53.9, "the_boundary's_plane_is": "no mirror or glide plane", "disturbed_atoms_per_nm2": 42.6, "net_bonds_missing_per_nm2": 13.0, "shortest_distances_A": {"bicrystal": {"Si–Si": 2.32, "Si–W": 2.47, "W–W": 3.0}, "bulk": {"Si–Si": 2.58, "Si–W": 2.61, "W–W": 3.21}}}, "its_electrons": {"method": "r²SCAN", "percent_reflected_at_0.15_eV_below_the_Fermi_level_at_it_and_0.15_eV_above": [77, 81, 79], "least_and_most_Bader_charge_e": {"between_the_crystals": {"Si": [-0.22, 0.07], "W": [-0.01, 0.31]}, "in_the_lower_crystal": {"W": 0.08, "Si": -0.04}}}, "structure": {"repeat_in_the_plane_A": [[4.5146, 0.0, 0.0], [-1.197, 11.9466, 0.0]], "lower_crystal": {"fills_the_heights_below_A": 3.027, "vectors_A": [[-4.5146, 0.0, 0.0], [1.197, -11.9466, 0.0], [-1.1423, 2.9073, 0.7462]], "atoms_A": [["W", 2.293, 12.512, 5.639], ["Si", 0.035, 11.433, 6.388], ["Si", -2.193, 10.368, 7.128]]}, "atoms_between_A": [["Si", 2.316, 7.777, 3.396], ["W", 1.205, 3.79, 3.398], ["Si", -1.106, 11.748, 3.398], ["Si", 1.173, 10.683, 4.142], ["W", 0.057, 6.702, 4.139], ["Si", 3.466, 2.712, 4.15], ["Si", 1.231, 1.641, 4.882], ["W", 3.426, 9.607, 4.884], ["Si", 2.316, 5.629, 4.904], ["Si", 0.093, 4.554, 5.633], ["W", 3.489, 0.56, 5.631], ["Si", 1.166, 8.531, 5.653], ["Si", 0.028, 11.423, 6.386], ["W", 2.35, 3.469, 6.365], ["Si", 3.45, 7.469, 6.396], ["W", 1.188, 6.389, 7.119], ["Si", 2.311, 10.363, 7.144], ["Si", 0.102, 2.396, 7.144], ["Si", 2.378, 1.304, 7.828], ["Si", 3.454, 5.302, 7.85], ["W", 0.042, 9.301, 7.861], ["W", 0.127, 0.246, 8.633], ["Si", 1.241, 4.232, 8.628], ["Si", 2.29, 8.238, 8.653], ["W", 3.541, 3.117, 9.31], ["Si", 1.155, 11.122, 9.391], ["Si", -0.03, 7.204, 9.432], ["W", 2.245, 6.055, 10.021], ["Si", 1.338, 2.054, 10.034], ["Si", 3.462, 9.952, 10.244], ["Si", -0.108, 5.055, 10.751], ["Si", 3.49, 0.995, 10.798], ["W", 1.159, 9.02, 10.817], ["W", 1.256, 0.06, 11.658], ["Si", 0.174, 2.886, 11.887], ["Si", 1.003, 6.79, 12.046], ["Si", 2.169, 4.427, 12.071], ["Si", 2.249, 10.761, 12.243], ["W", 3.237, 7.805, 12.614], ["Si", 0.911, 8.925, 13.356], ["Si", 3.079, 1.062, 13.381], ["W", -0.162, 4.935, 13.396], ["Si", 2.125, 6.004, 14.081], ["W", 0.883, 1.985, 14.134], ["Si", 3.297, 9.921, 14.133], ["W", 0.967, 11.042, 14.788], ["Si", 3.168, 3.117, 14.776], ["Si", -0.156, 7.075, 14.813], ["Si", 4.406, 0.172, 15.487], ["Si", 0.97, 4.145, 15.506], ["W", 2.106, 8.166, 15.565], ["Si", 2.113, 1.269, 16.289], ["W", 3.227, 5.258, 16.317], ["Si", -0.145, 9.22, 16.333], ["Si", 2.08, 10.313, 17.031], ["W", -0.153, 2.337, 17.046], ["Si", 0.983, 6.311, 17.05], ["W", -0.177, 11.377, 17.776], ["Si", 3.219, 7.387, 17.79], ["Si", 2.115, 3.42, 17.78], ["Si", -0.158, 4.477, 18.523], ["W", 0.966, 8.473, 18.537], ["Si", 3.272, 0.515, 18.524], ["Si", 0.987, 1.581, 19.266], ["W", 2.103, 5.563, 19.285], ["Si", 3.221, 9.551, 19.284], ["Si", 0.94, 10.622, 20.016], ["W", 3.245, 2.658, 20.026], ["Si", -0.152, 6.643, 20.031], ["Si", 2.084, 7.712, 20.77], ["W", 3.197, 11.697, 20.761], ["Si", 0.991, 3.735, 20.775]], "upper_crystal": {"fills_the_heights_above_A": 21.14, "vectors_A": [[4.5146, 0.0, 0.0], [-1.197, 11.9466, 0.0], [1.1423, -2.9073, 0.7462]], "atoms_A": [["W", 1.024, -0.566, 17.782], ["Si", 3.283, 0.514, 18.532], ["Si", 5.511, 1.579, 19.271]]}}, "notes_on_the_results": {"doubts": ["In r²SCAN, PBEsol, LAK and PBEsol+SOC: a crystal has few channels. ", "In the transmission's longer slab r²SCAN leaves a force of 0.16 eV/Å on a relaxed atom."]}, "run_times": ["r²SCAN relaxation between two leads, in our DFT code (126 atoms): 115 s on 32 vCPUs (AMD EPYC).", "r²SCAN transmission in our DFT code (276 atoms): 600 s on one H100.", "PBEsol transmission in our DFT code (276 atoms): 577 s on one H100.", "LAK transmission in our DFT code (276 atoms): 649 s on one H100.", "PBEsol+SOC transmission in our DFT code (276 atoms): 3,855 s on one H100."]}